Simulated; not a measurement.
{"formula": "Ca2VO4", "space_group": "P2_1/c", "property": "relaxed structure and formation energy", "method": {"name": "r²SCAN+U (U = 1 eV on V)", "program": "dft", "known_error": "On oxides and halides with a U in our tests, it missed measured formation enthalpies by 0.03 eV per atom and volumes by 1% on average. Its competing phases and elements may have used one too. Put on one zero, their energies agreed within 0.13 meV per atom in nine of ten, but about one magnetic run in fifty ended in another state."}, "notes": ["A learned potential took the relaxation's first steps, and DFT finished it. No distortion of lower symmetry was looked for, except any that an order of spins or orbitals brings, so the crystal may be unstable against one.", "The hull is built from a list of measured and predicted phases of these elements, in the same method. Most of those were relaxed by a learned potential and then loosely by DFT, which in a few left the potential's cell as it was.", "The energies of the metals with a U, and of O₂, F₂ and Cl₂, each have a shift that is fitted to measured formation enthalpies.", "A label such as Ca1 counts that element's sites, in the structure's order.", "The formation energy is relative to fcc Ca, V's fitted energy and O₂'s fitted energy.", "In our tests on six oxides and oxyhalides of Ti or V with one d electron, the gap in r²SCAN with a U was 0.1 to 0.7 eV too narrow in three, but about 0.8 too wide in the three whose measured gaps are only 0.1 to 0.2 eV.", "r²SCAN+U can choose the wrong magnetic order, or give one to a crystal that really has none.", "A U can give moments to a compound with one d electron that really has none, as it does the metal SrVO₃, and VO₂, whose ions really pair."], "caution": "Some of these results are doubtful; see the notes after them.", "values": {"formation_energy_eV_per_atom": -3.002, "energy_above_hull_meV_per_atom": 45, "band_gap_eV": 1.22, "gap_is_direct": false, "least_direct_gap_eV": 1.27, "density_g_per_cm3": 3.51, "volume_Å3_per_atom": 13.2, "magnetic_order": "antiferromagnetic", "kind_of_order_is_decided_in_this_method": true, "net_moment_μB_per_formula_unit": 0.0, "dimensions_of_bonding": 3, "is_polar": false, "nearest_neighbours_Å": {"V–O": 1.73, "Ca–O": 2.28}, "neighbours": {"Ca1": "8 O at 2.38 to 3.00 Å", "Ca2": "7 O (6 at 2.28 to 2.47 and 1 at 3.03 Å) [1 more O at 3.29 Å]", "V": "4 O at 1.73 to 1.85 Å [VO₄ tetrahedron, angles 94 to 120°]", "O1": "1 V at 1.85 Å and 4 Ca at 2.38 to 2.60 Å", "O2": "1 V at 1.73 Å and 3 Ca (1 at 2.28, 1 at 2.38 and 1 at 2.76 Å)", "O3 and O4": "1 V at 1.77 to 1.83 Å and 4 Ca (3 at 2.37 to 2.47 and 1 at 3.00 to 3.03 Å)"}, "shortest_distances_of_other_pairs_Å": {"Ca–V": 3.04, "Ca–Ca": 3.4, "V–V": 3.89}, "lowest_mixture_of_other_formulas": [{"formula": "Ca5V3O12", "space_group": "Pnma", "share_of_atoms": 0.571, "formation_energy_eV_per_atom": -3.032, "structure_is_from": "the Materials Project"}, {"formula": "CaO", "space_group": "Fm-3m", "share_of_atoms": 0.229, "formation_energy_eV_per_atom": -3.293, "structure_is_from": "the Materials Project"}, {"formula": "CaV2O4", "space_group": "P2_1/c", "share_of_atoms": 0.2, "formation_energy_eV_per_atom": -2.81, "structure_is_from": "the Materials Project"}], "energy_above_that_mixture_meV_per_atom": 45}, "structure": {"cell": {"a": 5.655, "b": 6.878, "c": 10.428, "beta": 114.37}, "sites": [["Ca", "4e", 0.0054, 0.0079, 0.2102], ["Ca", "4e", 0.271, 0.6406, 0.0576], ["V", "4e", 0.3741, 0.2049, 0.0847], ["O", "4e", 0.1412, 0.1639, 0.6356], ["O", "4e", 0.2601, 0.5287, 0.5352], ["O", "4e", 0.2974, 0.15, 0.4254], ["O", "4e", 0.3053, 0.7412, 0.286]], "relaxed_in": "r²SCAN+U (U = 1 eV on V)", "before_relaxation": {"source": "a guess, made by putting other elements into another crystal's structure, and relaxing or resizing it with learned potentials", "space_group": "P2_1/c", "cell": {"a": 5.703, "b": 6.887, "c": 10.612, "beta": 115.56}, "sites": [["Ca", "4e", 0.0045, 0.0086, 0.2119], ["Ca", "4e", 0.2758, 0.6423, 0.0595], ["V", "4e", 0.3732, 0.2054, 0.0856], ["O", "4e", 0.1433, 0.1633, 0.6359], ["O", "4e", 0.2606, 0.5279, 0.5334], ["O", "4e", 0.2939, 0.1494, 0.4269], ["O", "4e", 0.3036, 0.7419, 0.2837]]}}, "notes_on_the_results": {"notes": ["Through its 8 O, Ca1 shares faces with 4 Ca, edges with 3 Ca and 2 V, and corners with 4 Ca and 4 V. Through its 7 O, Ca2 shares faces with 2 Ca, edges with 4 Ca and 2 V, and corners with 6 Ca and 3 V. Through its 4 O, V shares edges with 4 Ca, and corners with 7 Ca.", "Another structure of this formula, one built by analogy with a form of Ca₂MnO₄, in space group I4_1/acd, lies 33 meV per atom below the crystal. That structure has a formation energy of −3.035 eV per atom and 11.8 Å³ per atom, and is listed with 28 atoms in its primitive cell. On its own mesh of k-points, that structure's gap is 0.1 eV in r²SCAN+U (a full calculation may find another magnetic order, and a gap that differs by about 1 eV).", "The relaxed crystal is itself among the listed phases, one built by analogy with a form of Ba₂VO₄.", "Occupations of the d shells' natural orbitals, out of 1 for each spin, with U = 1 eV on V: V, majority 0.97, 0.32 × 2, 0.27, 0.25 and minority 0.29, 0.28, 0.26, 0.21, 0.16.", "The electrons with a U may settle in several states, and this is the lowest that a search found in this cell.", "The band gap is indirect, from the zone-boundary point k = (0, 0.5, 0) to Γ. The least direct gap lies at the zone-boundary point k = (0, 0, 0.5). Here k is in the reciprocal axes of the conventional cell."]}, "run_times": {"relaxation_and_ground_state": ["The learned potential PET-OMat, first guess at the structure, which DFT may not use (28 atoms): 11 s on 4 vCPUs (Intel Xeon).", "r²SCAN+U single point, 22 runs (spin-polarised): from 10 s (28 atoms, 30 k-points, light settings) to 92 s (28 atoms, 112 k-points) on 16 vCPUs (AMD EPYC), summing to 9.3 min.", "r²SCAN+U single point, 3 runs (28 atoms, light settings): from 16 s (30 k-points) to 40 s (18 k-points, spin-polarised) on 4 vCPUs (AMD EPYC), summing to 92 s.", "r²SCAN+U search for the lowest filling of the orbitals, 2 runs (28 atoms, 12 k-points, spin-polarised, light settings): 50 s to 3.3 min each on 4 vCPUs (AMD EPYC).", "r²SCAN+U relaxation (28 atoms, 60 k-points, spin-polarised, 7 steps): 47 s on 16 vCPUs (AMD EPYC).", "r²SCAN+U single point with band energies, 2 runs (28 atoms, 112 k-points, spin-polarised): 81 s (bands at 37 k-points) and 99 s (bands at 76 k-points) on 16 vCPUs (AMD EPYC).", "Together these used 3.9 vCPU-hours."]}}